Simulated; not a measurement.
{"formula": "FeAu3O6", "space_group": "C2/m", "property": "magnetic ground state among collinear orders", "method": {"name": "r²SCAN+U (U = 2.5 eV on Fe)", "program": "dft", "known_error": "On oxides and halides with a U in our tests, it told rightly whether a magnet has a net moment or is an antiferromagnet in 158 of 184, missed measured ordered moments by 0.3 μB on average, and gave an order to 10 of 11 that really have none. Its competing phases and elements may have used one too. Put on one zero, their energies agreed within 0.13 meV per atom in nine of ten, but about one magnetic run in fifty ended in another state."}, "notes": ["The moments are spins alone, and a site's is that within a sphere whose radius is about 0.4 of its atom's shortest bond.", "A label such as O1 counts that element's sites, in the structure's order.", "The values with spin–orbit coupling rest on a further run, with no atom moved and the spins started along c. All the others leave it out.", "In our tests on oxides, the gap in r²SCAN with a U missed measured ones by 0.5 eV on average, and was about as often too wide as too narrow."], "caution": "Some of these results are doubtful; see the notes after them.", "values": {"magnetic_order": "antiferromagnetic", "kind_of_order_is_decided_in_this_method": true, "net_moment_μB_per_formula_unit": 0.0, "site_moments_μB": {"Fe": [3.95, -3.95], "O1": [0.04, -0.04], "O2": [0.07, -0.07]}, "with_spin_orbit": {"sizes_of_spin_moments_μB": {"Fe": 3.95}}, "without_it_on_the_same_k_points": {"sizes_of_spin_moments_μB": {"Fe": 3.95}}, "list_of_orders": [{"order": "the ground state's order (spins opposed in all of the Fe–Fe pairs at 4.38 Å and none at 5.65 Å)", "energy_meV_per_magnetic_atom": -20}, {"order": "spins opposed in none of the Fe–Fe pairs at 4.38 Å and all at 5.65 Å", "energy_meV_per_magnetic_atom": -14.0}, {"order": "spins opposed in all of the Fe–Fe pairs at 4.38 Å and half at 5.65 Å", "energy_meV_per_magnetic_atom": -14.0}, {"order": "spins opposed in none of the Fe–Fe pairs at 4.38 Å and half at 5.65 Å", "energy_meV_per_magnetic_atom": -9.3}, {"order": "parallel spins", "energy_meV_per_magnetic_atom": 0}]}, "structure": {"cell": {"a": 9.36, "b": 6.309, "c": 4.382, "beta": 90.78}, "sites": [["Fe", "2a", 0, 0, 0], ["Au", "2b", 0, 0.5, 0], ["Au", "4f", 0.25, 0.25, 0.5], ["O", "4i", 0.1721, 0, 0.7172], ["O", "8j", 0.0837, 0.2486, 0.217]], "relaxed_in": "r²SCAN+U (U = 2.5 eV on Fe)", "starting_structure": "a guess, made by putting other elements into another crystal's structure, and relaxing or resizing it with learned potentials"}, "ground_state": {"method": "r²SCAN+U", "program": "dft", "energy_above_hull_meV_per_atom": 0}, "notes_on_the_results": {"notes": ["By their coarse meshes of k-points, the list's energies can be several meV off.", "Spins are opposed in all of the Fe–Fe pairs at 4.38 Å and in none at 5.64 Å. The spins form alternating (001) layers, 4.4 Å apart.", "This is the lowest state found from seven collinear starts. The list's distances and energies, per Fe, are from rougher runs with fewer k-points, on the structure relaxed from parallel spins. With the two compared states relaxed and with the full k-points, this state lies 21 meV per Fe below parallel spins. The list leaves out further states, from −5.1 up."]}}